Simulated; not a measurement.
{"series": "Grain boundaries in Au (fcc): the misorientation of the (113) twin, on other planes through [1-10]", "what_changes": "the plane's inclination to (113)", "about": "These values are gathered from the members' own records, and the series may have further members that aren't given here. A pair of members is compared in the methods that have both. The methods disagree on it if two put it in opposite orders, each by more than any stated margin, and it's otherwise too close to tell if one is within that margin. Signs are counted likewise. A percentage is null where the mean size is within the margin. Agreement between methods doesn't show that they're right.", "quantities": [{"quantity": "the boundary's energy, in J/m²", "methods_and_checks": ["DFT at 0 K in the DFT code, on the lowest form that a search with potentials found, but for any that was set aside. r²SCAN relaxed it, and PBEsol and RPBE are single points, scaled to their own bulk volumes. The parted faces keep the boundary's repeat, with no larger reconstruction, and may keep part of the boundary. This sort missed its lab check, of clean boundaries in metals. The median of three of our higher-energy boundaries stood for a polycrystal. The energies were measured hot, and ours are at 0 K. Works of separation are unchecked."], "members": [{"member": "0.0°, Σ11 (113)[1-10] symmetric tilt boundary", "r²SCAN": 0.129, "PBEsol": 0.174, "RPBE": 0.109}, {"member": "54.7°, Σ11 (441)/(-2-25)[1-10] asymmetric tilt boundary", "note": "A lower candidate was set aside, since its grains had distorted to their middles or its relaxation hadn't ended. With all its atoms free, the cleaved cell's thin grains or its second boundary changed, and r²SCAN's work of separation was 1.65 J/m². So the half of it around that boundary was held, which can leave the work a few per cent high. The grains are distorted even in their middles (an atom's neighbours lie up to 0.18 Å from their places), so the two boundaries interact. ", "r²SCAN": 0.321, "PBEsol": 0.422, "RPBE": 0.266}, {"member": "90.0°, Σ11 (332)[1-10] symmetric tilt boundary", "r²SCAN": 0.331, "PBEsol": 0.443, "RPBE": 0.265}], "agreement": {"margin": 0.02, "all methods": {"on_each_member's_sign": {"agree": 3, "disagree": 0}, "on_each_pair's_order": {"agree": 2, "disagree": 0, "too_close_to_tell": 1}}, "PBEsol against r²SCAN": {"on_each_member's_sign": {"agree": 3, "disagree": 0}, "on_each_pair's_order": {"agree": 2, "disagree": 0, "too_close_to_tell": 1}, "mean_difference": 0.086, "mean_absolute_difference_as_percent_of_the_mean_size": 33.0, "mean_absolute_difference_in_changes_between_members_as_percent_of_their_mean_size": 33.2}, "RPBE against r²SCAN": {"on_each_member's_sign": {"agree": 3, "disagree": 0}, "on_each_pair's_order": {"agree": 2, "disagree": 0, "too_close_to_tell": 1}, "mean_difference": -0.047, "mean_absolute_difference_as_percent_of_the_mean_size": 18.1, "mean_absolute_difference_in_changes_between_members_as_percent_of_their_mean_size": 22.8}}}, {"quantity": "the work of separation, in J/m²", "methods_and_checks": ["DFT at 0 K in the DFT code, on the lowest form that a search with potentials found, but for any that was set aside. r²SCAN relaxed it, and PBEsol and RPBE are single points, scaled to their own bulk volumes. The parted faces keep the boundary's repeat, with no larger reconstruction, and may keep part of the boundary. This sort missed its lab check, of clean boundaries in metals. The median of three of our higher-energy boundaries stood for a polycrystal. The energies were measured hot, and ours are at 0 K. Works of separation are unchecked."], "members": [{"member": "0.0°, Σ11 (113)[1-10] symmetric tilt boundary", "r²SCAN": 2.0, "PBEsol": 2.27, "RPBE": 1.22}, {"member": "54.7°, Σ11 (441)/(-2-25)[1-10] asymmetric tilt boundary", "note": "A lower candidate was set aside, since its grains had distorted to their middles or its relaxation hadn't ended. With all its atoms free, the cleaved cell's thin grains or its second boundary changed, and r²SCAN's work of separation was 1.65 J/m². So the half of it around that boundary was held, which can leave the work a few per cent high. The grains are distorted even in their middles (an atom's neighbours lie up to 0.18 Å from their places), so the two boundaries interact. ", "r²SCAN": 1.71, "PBEsol": 1.93, "RPBE": 0.97}, {"member": "90.0°, Σ11 (332)[1-10] symmetric tilt boundary", "r²SCAN": 1.52, "PBEsol": 1.7, "RPBE": 0.84}], "agreement": {"margin": 0.04, "all methods": {"on_each_member's_sign": {"agree": 3, "disagree": 0}, "on_each_pair's_order": {"agree": 3, "disagree": 0}}, "PBEsol against r²SCAN": {"on_each_member's_sign": {"agree": 3, "disagree": 0}, "on_each_pair's_order": {"agree": 3, "disagree": 0}, "mean_difference": 0.223, "mean_absolute_difference_as_percent_of_the_mean_size": 12.8, "mean_absolute_difference_in_changes_between_members_as_percent_of_their_mean_size": 18.8}, "RPBE against r²SCAN": {"on_each_member's_sign": {"agree": 3, "disagree": 0}, "on_each_pair's_order": {"agree": 3, "disagree": 0}, "mean_difference": -0.733, "mean_absolute_difference_as_percent_of_the_mean_size": 42.1, "mean_absolute_difference_in_changes_between_members_as_percent_of_their_mean_size": 20.8}}}, {"quantity": "the excess volume, in Å³/Å²", "methods_and_checks": ["DFT at 0 K in the DFT code, on the lowest form that a search with potentials found, but for any that was set aside. r²SCAN relaxed it, and PBEsol and RPBE are single points, scaled to their own bulk volumes. The parted faces keep the boundary's repeat, with no larger reconstruction, and may keep part of the boundary. This sort missed its lab check, of clean boundaries in metals. The median of three of our higher-energy boundaries stood for a polycrystal. The energies were measured hot, and ours are at 0 K. Works of separation are unchecked."], "members": [{"member": "0.0°, Σ11 (113)[1-10] symmetric tilt boundary", "r²SCAN": 0.14}, {"member": "54.7°, Σ11 (441)/(-2-25)[1-10] asymmetric tilt boundary", "note": "A lower candidate was set aside, since its grains had distorted to their middles or its relaxation hadn't ended. With all its atoms free, the cleaved cell's thin grains or its second boundary changed, and r²SCAN's work of separation was 1.65 J/m². So the half of it around that boundary was held, which can leave the work a few per cent high. The grains are distorted even in their middles (an atom's neighbours lie up to 0.18 Å from their places), so the two boundaries interact. ", "r²SCAN": 0.24}, {"member": "90.0°, Σ11 (332)[1-10] symmetric tilt boundary", "r²SCAN": 0.3}]}]}